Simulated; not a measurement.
{"formula": "BaRh3B2", "space_group": "P6/mmm", "property": "orbital make-up of the electronic states", "method": {"name": "r²SCAN, with Löwdin's projections of the states", "program": "our DFT code", "known_error": "In our tests on 61 crystals, our DFT code and VASP agreed within 0.05 eV on a centre and 1 point on a share nine times in ten, but another choice of orbitals often changes a share by 10 to 60% of itself, and typically moves a centre by 0.1 eV, or by 0.3 for an early metal's d and 0.7 for a metal's p."}, "notes": ["Our DFT code projects the states on free atoms' orbitals, made orthogonal by Löwdin's method, and our own script averages over energy, so counts and shares are approximate.", "A shell's centre is the mean energy of the middle 80% of its filled states, over all its element's atoms, and its marks are the means around their 10% and 90% points. Its count includes its share of the bonds, so a formally empty shell has one too.", "Energies are from the Fermi level, and states are counted down to −12 eV, or −17 for Ba 5p and B 2p. A shell may have gaps between its marks, so its centre is a mean and needn't be a level. Weight in a distant band can pull a mark far out, and the centre too.", "Densities of states are of both spins, and are converged to about 5%, except beside narrow peaks and in dips. Those at the Fermi level are averaged over about 0.1 eV, so beside a steep edge they take in its tail.", "The rest of the states lies in shells that aren't named, such as most elements' outer s, or in no orbital, as between the atoms. Most metals' empty p shells aren't projected on, so their neighbours' counts and shares take in part of that weight.", "The empty d shell of Ba is projected on for the shares, and not for the counts.", "The d shell of Ba is wide enough to take in part of the neighbours' states, so its weight at the Fermi level can be too high.", "These states are calculated without spin–orbit coupling, which would split Ba 5p."], "structure": {"cell": {"a": 5.745, "c": 2.957}, "sites": [["Ba", "1a", 0, 0, 0], ["Rh", "3g", 0.5, 0, 0.5], ["B", "2c", "1/3", "2/3", 0]], "relaxed_in": "r²SCAN", "starting_structure": "a calculated one, made by putting other elements into a structure from the Materials Project or the Crystallography Open Database and relaxing it with the learned potential PET-OMat"}, "values": {"filled_shells": {"Ba 5p": {"electrons_per_atom": 5.9, "centre_eV": -13.38, "lower_mark_eV": -15.2, "upper_mark_eV": -10.2}, "Rh 4d": {"electrons_per_atom": 8.3, "centre_eV": -3.11, "lower_mark_eV": -5.8, "upper_mark_eV": -1.5}, "B 2p": {"electrons_per_atom": 2.4, "centre_eV": -4.21, "lower_mark_eV": -6.6, "upper_mark_eV": -1.4}}, "states_at_the_fermi_level_per_eV_per_atom": 0.29, "mean_states_per_eV_per_atom_in_ranges_from_the_fermi_level": {"−1.5 to 0 eV": 0.33, "−0.3 to 0 eV": 0.21, "0 to 0.3 eV": 0.36, "0 to 1.5 eV": 0.44}, "shares_at_the_fermi_level_percent": {"Rh 4d": 51, "B 2p": 27, "Ba 5d": 11, "the rest": 12}, "states_at_the_fermi_level_per_eV_per_atom_of_its_element": {"Ba 5d": 0.18, "Rh 4d": 0.29, "B 2p": 0.23}}, "ground_state": {"method": "r²SCAN", "program": "our DFT code", "energy_above_hull_meV_per_atom": 20, "magnetic_order": "none"}, "notes_on_the_results": {"notes": ["Within 1.5 eV of the Fermi level the density of states, per eV and atom and averaged over about 0.1 eV, is highest (0.97) at the lower end of that range. Within 1.5 eV of the Fermi level it is lowest (0.17) at −0.30 eV."]}, "run_times": {"this_property": ["Our DFT code, r²SCAN single point with density of states, 2 runs (6 atoms, 588 k-points, 3,718-point k-mesh for the density of states): 19 to 20 s each on 4 vCPUs (AMD EPYC).", "Of these, the runs added for the analysis of the shells (methods run: r²SCAN) used 80 vCPU-seconds.", "Of these, the runs added for the analysis of the Fermi level (methods run: r²SCAN) used 76 vCPU-seconds.", "A calculation may also rest on runs that weren't added for it."]}}